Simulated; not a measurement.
{"formula": "Na(N2H4)2(BH4)", "space_group": "Cc", "property": "large polarons", "method": {"name": "r²SCAN, by Fröhlich's model and Feynman's solution of it, from the band masses, the Born charges and the vibrations at Γ", "program": "dft", "known_error": "In our tests on six simple semiconductors and halides, the electrons' coupling lay within 20% of the value that follows from measurements in five (listed by Devreese, arXiv:cond-mat/0004497) and was half of it in CuCl (whose measured phonon we took from memory), and holes, edges of d or f bands and compounds of Pb, Bi or Po weren't tested."}, "notes": ["Masses are in electron masses, at the polar phonons' energy from each band edge, and α is the Fröhlich coupling. The model leaves out short-range forces, which can trap a carrier whatever its α.", "Here k is in the reciprocal vectors of the cell that is given.", "The remaining notes are on the crystal's structure and ground state.", "The gap in r²SCAN is typically 20 to 30% too narrow, by our tests."], "values": {"electron_frohlich_coupling": null, "electron_polaron_binding_meV": null, "electron_polaron_mass_m_e": null, "hole_frohlich_coupling": 13.3, "hole_polaron_binding_meV": null, "hole_polaron_mass_m_e": null, "mean_longitudinal_polar_phonon_meV": 35}, "structure": {"cell": {"a": 6.333, "b": 11.392, "c": 8.457, "beta": 101.6}, "sites": [["Na", "4a", 0, 0.077, 0.0011], ["B", "4a", 0.2232, 0.2515, 0.2496], ["N", "4a", 0.1973, 0.0924, 0.6558], ["N", "4a", 0.2127, 0.434, 0.668], ["N", "4a", 0.2918, 0.4086, 0.837], ["N", "4a", 0.2856, 0.0778, 0.8261], ["H", "4a", 0.0664, 0.2671, 0.14], ["H", "4a", 0.0751, 0.3874, 0.628], ["H", "4a", 0.0739, 0.1505, 0.6486], ["H", "4a", 0.1716, 0.373, 0.8855], ["H", "4a", 0.1712, 0.4797, 0.1619], ["H", "4a", 0.1683, 0.2473, 0.3803], ["H", "4a", 0.3085, 0.1323, 0.6023], ["H", "4a", 0.3119, 0.1597, 0.2255], ["H", "4a", 0.3362, 0.007, 0.3398], ["H", "4a", 0.3474, 0.3331, 0.2513], ["H", "4a", 0.405, 0.3448, 0.8411], ["H", "4a", 0.4192, 0.1293, 0.8564]], "relaxed_in": "r²SCAN", "starting_structure": "a calculated one from the Materials Cloud three-dimensional crystals database, as copied in the data set Massive Atomic Diversity"}, "ground_state": {"method": "r²SCAN", "program": "dft", "energy_above_hull_meV_per_atom": 227, "magnetic_order": "none"}, "notes_on_the_results": {"notes": ["ε∞ is 2.34 and ε₀ is 4.72, and 1/ε∞ − 1/ε₀, as a mean over directions, is 0.213. The longitudinal polar modes that screen most lie between 15 and 112 meV. One mean stands for them only roughly.", "Electrons, at Γ: the conductivity mass is 1.3, and α uses ⟨√m⟩² = 1.4. Summed over the polar modes, α is 5.37, and with a mean phonon of 35 meV the length √(ħ/2mω) is 9.0 Å. The polaron is bound by 202 meV, and its mass is 7.1. With the band's anisotropy, the coupling is taken to add to the polaron's mass as α = 5.65 would in a round band. By direction and band, the masses run from about 0.81 to 2.7 or more, so one mass stands for them only roughly. The polaron's mass is unsure, since at so strong a coupling it rises steeply with any error in α, and the carrier may trap itself. None of these numbers for the electrons counts as a value, since in r²SCAN another valley at a point near k = (0.5, 0.5, −0.5), or a flat stretch of the band, lies within 0.05 eV of their edge, and the model leaves that out.", "Holes, at the zone-boundary point k = (0.5, 0.5, −0.5): the conductivity mass is 4.2, and α uses ⟨√m⟩² = 8.5. Summed over the polar modes, α is 13.31, and with a mean phonon of 35 meV the length √(ħ/2mω) is 3.6 Å. The polaron is bound by 753 meV, and its mass is 3000. By direction and band, the masses run from about 2.6 to 80 or more, so one mass stands for them only roughly. The polaron's binding and mass count as no value, since so strongly coupled a carrier may well trap itself and hop, which a large polaron's model doesn't describe."]}, "run_times": {"this_property": ["r²SCAN DFPT Γ-point phonons, permittivity and Born charges with their ground state (36 atoms, 30 k-points, further k-points of its own for the field's response): 63 s on 16 vCPUs (Intel Xeon).", "r²SCAN single point with band energies, 4 runs (36 atoms, 30 k-points): from 10 s (bands at 34 k-points) to 37 s (bands at 189 k-points) on 16 vCPUs (Intel Xeon), summing to 72 s.", "Together these used 36 vCPU-minutes."]}}